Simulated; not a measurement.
{"formula": "Hf6ZnSb2", "space_group": "P-62m", "property": "relaxed structure and formation energy", "method": {"name": "r²SCAN", "program": "dft", "known_error": "On compounds other than oxides and halides in our tests, it missed measured formation enthalpies by 0.06 eV per atom and volumes by 1.6% on average. Its competing phases and elements may have used any of our builds. Put on one zero, their energies agreed within 0.13 meV per atom in nine of ten, but about one magnetic run in fifty ended in another state."}, "notes": ["A learned potential took the relaxation's first steps, and DFT finished it. No distortion of lower symmetry was looked for, except any that an order of spins or orbitals brings, so the crystal may be unstable against one.", "The values with spin–orbit coupling rest on a further run, with no atom moved. All the others leave it out.", "The hull is built from a list of measured and predicted phases of these elements, in the same method. Most of those were relaxed by a learned potential and then loosely by DFT, which in a few left the potential's cell as it was.", "In our tests the cohesive energies of 22 transition metals missed by 0.4 eV per atom on average, and a compound carries its elements' errors in proportion.", "The states at the Fermi level are averaged over about 0.1 eV.", "A label such as Hf1 counts that element's sites, in the structure's order.", "The formation energy is relative to hcp Hf, hcp Zn and rhombohedral Sb.", "Our list of phases has no other structure of this formula, so none was compared."], "values": {"formation_energy_eV_per_atom": -0.478, "energy_above_hull_meV_per_atom": 0, "cohesive_energy_eV_per_atom": 5.45, "band_gap_eV": 0.0, "states_at_fermi_level_per_eV_per_atom": 0.38, "unenhanced_sommerfeld_coefficient_mJ_per_K2_per_mol_of_atoms": 0.89, "density_g_per_cm3": 12.12, "volume_Å3_per_atom": 21.01, "magnetic_order": "none", "formation_energy_with_spin_orbit_eV_per_atom": -0.478, "band_gap_with_spin_orbit_eV": 0.0, "states_at_fermi_level_with_spin_orbit_per_eV_per_atom": 0.38, "dimensions_of_bonding": 3, "is_polar": false, "nearest_neighbours_Å": {"Hf–Zn": 2.64, "Hf–Sb": 2.93}, "neighbours": {"Hf1": "4 Sb at 2.99 Å, 1 Zn at 3.04 Å and 6 Hf (4 at 3.26 and 2 at 3.30 Å)", "Hf2": "2 Zn at 2.64 Å (92° apart), 2 Sb at 2.93 Å and 8 Hf (2 at 3.18, 4 at 3.26 and 2 at 3.30 Å)", "Zn": "9 Hf (6 at 2.64 and 3 at 3.04 Å) [tricapped trigonal prism]", "Sb": "9 Hf (3 at 2.93 and 6 at 2.99 Å)"}, "shortest_distances_of_other_pairs_Å": {"Zn–Zn": 3.8, "Sb–Sb": 3.8}, "lowest_mixture_of_other_formulas": [{"formula": "Hf10ZnSb5", "space_group": "I422", "share_of_atoms": 0.508, "formation_energy_eV_per_atom": -0.548, "structure_is_by_analogy": true}, {"formula": "Hf3Sb", "space_group": "I-4", "share_of_atoms": 0.254, "formation_energy_eV_per_atom": -0.439, "structure_is_from": "the Materials Project"}, {"formula": "Hf2Zn", "space_group": "I4/mmm", "share_of_atoms": 0.238, "formation_energy_eV_per_atom": -0.202, "structure_is_from": "the Materials Project"}], "energy_above_that_mixture_meV_per_atom": -40}, "structure": {"cell": {"a": 7.578, "c": 3.803}, "sites": [["Hf", "3f", 0.4012, 0, 0], ["Hf", "3g", 0.7577, 0, 0.5], ["Zn", "1a", 0, 0, 0], ["Sb", "2d", "1/3", "2/3", 0.5]], "relaxed_in": "r²SCAN", "before_relaxation": {"source": "a calculated one from the Alexandria database", "space_group": "P-62m", "cell": {"a": 7.611, "c": 3.821}, "sites": [["Hf", "3f", 0.4002, 0, 0], ["Hf", "3g", 0.7574, 0, 0.5], ["Zn", "1a", 0, 0, 0], ["Sb", "2d", "1/3", "2/3", 0.5]]}}, "notes_on_the_results": {"notes": ["The relaxed crystal is itself among the listed phases, one from Alexandria.", "No lower state came from starting with parallel or opposed spins."]}, "run_times": {"relaxation_and_ground_state": ["The learned potential PET-MAD, first guess at the structure, which DFT may not use (9 atoms): 16 s on 4 vCPUs (AMD EPYC).", "r²SCAN single point, 11 runs: from 14 s (9 atoms, 225 k-points, light settings) to 64 s (18 atoms, 5×5×5 k-mesh, spin-polarised, light settings) on 4 vCPUs (AMD EPYC), summing to 5.0 min.", "r²SCAN single point, 3 runs (18 atoms, spin-polarised, light settings): from 36 s (5×5×5 k-mesh) to 51 s (180 k-points) on 16 vCPUs (AMD EPYC), summing to 2.2 min.", "r²SCAN relaxation (9 atoms, 250 k-points, 5 steps): 33 s on 4 vCPUs (AMD EPYC).", "r²SCAN relaxation (9 atoms, 637 k-points, 4 steps): 14 s on 16 vCPUs (AMD EPYC).", "r²SCAN single point with band energies (9 atoms, 270 k-points, bands at 128 k-points): 15 s on 16 vCPUs (AMD EPYC).", "r²SCAN single point with density of states (9 atoms, 128 k-points, 1,024-point k-mesh for the density of states): 26 s on 4 vCPUs (AMD EPYC).", "r²SCAN+SOC single point with density of states (9 atoms, 128 k-points, 1,024-point k-mesh for the density of states): 39 s on 16 vCPUs (AMD EPYC).", "Together these used 79 vCPU-minutes."]}}